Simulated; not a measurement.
{"series": "Ions by the loss of NMe2 from Hf(NMe2)X3, in the gas", "what_changes": "the ligand X", "about": "These values are gathered from the members' own records, and the series may have further members that aren't given here. A pair of members is compared in the methods that have both. The methods disagree on it if two put it in opposite orders, each by more than any stated margin, and it's otherwise too close to tell if one is within that margin. Signs are counted likewise. A percentage is null where the mean size is within the margin. Agreement between methods doesn't show that they're right.", "quantities": [{"quantity": "the threshold at 0 K of dissociative attachment, with the electron on what is lost, in eV", "methods_and_checks": ["A threshold is the least energy that an electron has to bring for the parts at rest, with no barrier or resonance calculated, and a negative one means that the step gives out energy. Single points in PySCF, in a triple-zeta basis with diffuse functions (quadruple zeta for CCSD(T)), on ωB97X-D3(BJ) structures, with a shared spin–orbit shift and, unless the value is vertical, zero-point energy. A member may never have been made. Each ion has the lowest form that any start reached. Other isomers weren't searched for, and may lie lower. Thresholds of attachment aren't checked against measurements."], "members": [{"member": "e⁻ + HfF3(NMe2) → HfF3 + NMe2⁻ (X = F)", "ωB97M-V": 3.66, "PBE0-D3(BJ)": 3.58, "r²SCAN-D4": 3.5, "B2GP-PLYP-D3(BJ)": 3.73, "CCSD(T)": 3.65}, {"member": "e⁻ + HfCl3(NMe2) → HfCl3 + NMe2⁻ (X = Cl)", "ωB97M-V": 3.74, "PBE0-D3(BJ)": 3.7, "r²SCAN-D4": 3.62, "B2GP-PLYP-D3(BJ)": 3.87, "CCSD(T)": 3.76}, {"member": "e⁻ + Hf(NH2)3(NMe2) → Hf(NH2)3 + NMe2⁻ (X = NH2, amido)", "ωB97M-V": 3.6, "PBE0-D3(BJ)": 3.47, "r²SCAN-D4": 3.38, "B2GP-PLYP-D3(BJ)": 3.68, "CCSD(T)": 3.58}, {"member": "e⁻ + Hf(NMe2)(OH)3 → Hf(OH)3 + NMe2⁻ (X = OH, hydroxo)", "ωB97M-V": 3.5, "PBE0-D3(BJ)": 3.41, "r²SCAN-D4": 3.33, "B2GP-PLYP-D3(BJ)": 3.57, "CCSD(T)": 3.48}], "agreement": {"margin": 0.05, "all methods": {"on_each_member's_sign": {"agree": 4, "disagree": 0}, "on_each_pair's_order": {"agree": 4, "disagree": 0, "too_close_to_tell": 2}}, "PBE0-D3(BJ) against ωB97M-V": {"on_each_member's_sign": {"agree": 4, "disagree": 0}, "on_each_pair's_order": {"agree": 6, "disagree": 0}, "mean_difference": -0.085, "mean_absolute_difference_as_percent_of_the_mean_size": 2.3, "mean_absolute_difference_in_changes_between_members_as_percent_of_their_mean_size": 35.9}, "r²SCAN-D4 against ωB97M-V": {"on_each_member's_sign": {"agree": 4, "disagree": 0}, "on_each_pair's_order": {"agree": 5, "disagree": 0, "too_close_to_tell": 1}, "mean_difference": -0.168, "mean_absolute_difference_as_percent_of_the_mean_size": 4.6, "mean_absolute_difference_in_changes_between_members_as_percent_of_their_mean_size": 39.7}, "B2GP-PLYP-D3(BJ) against ωB97M-V": {"on_each_member's_sign": {"agree": 4, "disagree": 0}, "on_each_pair's_order": {"agree": 5, "disagree": 0, "too_close_to_tell": 1}, "mean_difference": 0.0875, "mean_absolute_difference_as_percent_of_the_mean_size": 2.4, "mean_absolute_difference_in_changes_between_members_as_percent_of_their_mean_size": 24.4}, "CCSD(T) against ωB97M-V": {"on_each_member's_sign": {"agree": 4, "disagree": 0}, "on_each_pair's_order": {"agree": 6, "disagree": 0}, "mean_difference": -0.0075, "mean_absolute_difference_as_percent_of_the_mean_size": 0.5, "mean_absolute_difference_in_changes_between_members_as_percent_of_their_mean_size": 16.7}}}, {"quantity": "the threshold at 0 K of dissociative ionisation, in eV", "methods_and_checks": ["A threshold is the least energy that an electron has to bring for the parts at rest, with no barrier or resonance calculated, and a negative one means that the step gives out energy. Single points in PySCF, in a triple-zeta basis with diffuse functions (quadruple zeta for CCSD(T)), on ωB97X-D3(BJ) structures, with a shared spin–orbit shift and, unless the value is vertical, zero-point energy. A member may never have been made. Each ion has the lowest form that any start reached. Other isomers weren't searched for, and may lie lower. The check that follows covers only the members that are marked as within it. On 16 measured thresholds of dissociative ionisation (of halomethanes, three hydrides and three carbonyls), ωB97M-V is off by a mean of 0.25 eV (2.1%), which passes the limit of 3% that was set beforehand, as do its trends."], "members": [{"member": "e⁻ + HfF3(NMe2) → HfF3⁺ + NMe2 + 2 e⁻ (X = F)", "ωB97M-V": 12.12, "PBE0-D3(BJ)": 12.03, "r²SCAN-D4": 11.95, "B2GP-PLYP-D3(BJ)": 12.25, "CCSD(T)": 12.19}, {"member": "e⁻ + HfCl3(NMe2) → HfCl3⁺ + NMe2 + 2 e⁻ (X = Cl)", "ωB97M-V": 11.99, "PBE0-D3(BJ)": 11.85, "r²SCAN-D4": 11.8, "B2GP-PLYP-D3(BJ)": 12.09, "CCSD(T)": 12.08}, {"member": "e⁻ + Hf(NH2)3(NMe2) → Hf(NH2)3⁺ + NMe2 + 2 e⁻ (X = NH2, amido)", "ωB97M-V": 9.83, "PBE0-D3(BJ)": 9.66, "r²SCAN-D4": 9.62, "B2GP-PLYP-D3(BJ)": 9.92, "CCSD(T)": 9.94}, {"member": "e⁻ + Hf(NMe2)(OH)3 → Hf(OH)3⁺ + NMe2 + 2 e⁻ (X = OH, hydroxo)", "ωB97M-V": 10.35, "PBE0-D3(BJ)": 10.23, "r²SCAN-D4": 10.18, "B2GP-PLYP-D3(BJ)": 10.45, "CCSD(T)": 10.43}], "agreement": {"margin": 0.05, "all methods": {"on_each_member's_sign": {"agree": 4, "disagree": 0}, "on_each_pair's_order": {"agree": 6, "disagree": 0}}, "PBE0-D3(BJ) against ωB97M-V": {"on_each_member's_sign": {"agree": 4, "disagree": 0}, "on_each_pair's_order": {"agree": 6, "disagree": 0}, "mean_difference": -0.13, "mean_absolute_difference_as_percent_of_the_mean_size": 1.2, "mean_absolute_difference_in_changes_between_members_as_percent_of_their_mean_size": 3.1}, "r²SCAN-D4 against ωB97M-V": {"on_each_member's_sign": {"agree": 4, "disagree": 0}, "on_each_pair's_order": {"agree": 6, "disagree": 0}, "mean_difference": -0.185, "mean_absolute_difference_as_percent_of_the_mean_size": 1.7, "mean_absolute_difference_in_changes_between_members_as_percent_of_their_mean_size": 1.6}, "B2GP-PLYP-D3(BJ) against ωB97M-V": {"on_each_member's_sign": {"agree": 4, "disagree": 0}, "on_each_pair's_order": {"agree": 6, "disagree": 0}, "mean_difference": 0.105, "mean_absolute_difference_as_percent_of_the_mean_size": 0.9, "mean_absolute_difference_in_changes_between_members_as_percent_of_their_mean_size": 1.4}, "CCSD(T) against ωB97M-V": {"on_each_member's_sign": {"agree": 4, "disagree": 0}, "on_each_pair's_order": {"agree": 6, "disagree": 0}, "mean_difference": 0.0875, "mean_absolute_difference_as_percent_of_the_mean_size": 0.8, "mean_absolute_difference_in_changes_between_members_as_percent_of_their_mean_size": 1.5}}}, {"quantity": "the threshold at 0 K of dissociative attachment, with the electron on what remains, in eV", "methods_and_checks": ["A threshold is the least energy that an electron has to bring for the parts at rest, with no barrier or resonance calculated, and a negative one means that the step gives out energy. Single points in PySCF, in a triple-zeta basis with diffuse functions (quadruple zeta for CCSD(T)), on ωB97X-D3(BJ) structures, with a shared spin–orbit shift and, unless the value is vertical, zero-point energy. A member may never have been made. Each ion has the lowest form that any start reached. Other isomers weren't searched for, and may lie lower. Thresholds of attachment aren't checked against measurements."], "members": [{"member": "e⁻ + HfF3(NMe2) → HfF3⁻ + NMe2 (X = F)", "ωB97M-V": 2.88, "PBE0-D3(BJ)": 2.85, "r²SCAN-D4": 2.88, "B2GP-PLYP-D3(BJ)": 2.96, "CCSD(T)": 2.84}, {"member": "e⁻ + HfCl3(NMe2) → HfCl3⁻ + NMe2 (X = Cl)", "ωB97M-V": 2.87, "PBE0-D3(BJ)": 2.9, "r²SCAN-D4": 2.92, "B2GP-PLYP-D3(BJ)": 3.0, "CCSD(T)": 2.83}, {"member": "e⁻ + Hf(NH2)3(NMe2) → Hf(NH2)3⁻ + NMe2 (X = NH2, amido)", "ωB97M-V": 3.87, "PBE0-D3(BJ)": 3.72, "r²SCAN-D4": 3.7, "B2GP-PLYP-D3(BJ)": 3.82, "CCSD(T)": 3.66}, {"member": "e⁻ + Hf(NMe2)(OH)3 → Hf(OH)3⁻ + NMe2 (X = OH, hydroxo)", "ωB97M-V": 3.53, "PBE0-D3(BJ)": 3.39, "r²SCAN-D4": 3.39, "B2GP-PLYP-D3(BJ)": 3.57, "CCSD(T)": 3.45}], "agreement": {"margin": 0.05, "all methods": {"on_each_member's_sign": {"agree": 4, "disagree": 0}, "on_each_pair's_order": {"agree": 5, "disagree": 0, "too_close_to_tell": 1}}, "PBE0-D3(BJ) against ωB97M-V": {"on_each_member's_sign": {"agree": 4, "disagree": 0}, "on_each_pair's_order": {"agree": 5, "disagree": 0, "too_close_to_tell": 1}, "mean_difference": -0.0725, "mean_absolute_difference_as_percent_of_the_mean_size": 2.7, "mean_absolute_difference_in_changes_between_members_as_percent_of_their_mean_size": 17.8}, "r²SCAN-D4 against ωB97M-V": {"on_each_member's_sign": {"agree": 4, "disagree": 0}, "on_each_pair's_order": {"agree": 5, "disagree": 0, "too_close_to_tell": 1}, "mean_difference": -0.065, "mean_absolute_difference_as_percent_of_the_mean_size": 2.7, "mean_absolute_difference_in_changes_between_members_as_percent_of_their_mean_size": 21.9}, "B2GP-PLYP-D3(BJ) against ωB97M-V": {"on_each_member's_sign": {"agree": 4, "disagree": 0}, "on_each_pair's_order": {"agree": 5, "disagree": 0, "too_close_to_tell": 1}, "mean_difference": 0.05, "mean_absolute_difference_as_percent_of_the_mean_size": 2.3, "mean_absolute_difference_in_changes_between_members_as_percent_of_their_mean_size": 15.9}, "CCSD(T) against ωB97M-V": {"on_each_member's_sign": {"agree": 4, "disagree": 0}, "on_each_pair's_order": {"agree": 5, "disagree": 0, "too_close_to_tell": 1}, "mean_difference": -0.0925, "mean_absolute_difference_as_percent_of_the_mean_size": 2.8, "mean_absolute_difference_in_changes_between_members_as_percent_of_their_mean_size": 15.1}}}]}